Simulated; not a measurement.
{"material": "amorphous Ta₀.₆P₀.₄O₂.₅ on GaN", "family": "amorphous insulators on GaN and silicon carbide", "design": {"channel": "GaN", "host": "Ta", "guest": "P", "share": 0.4, "nitrogen": 0}, "what": "one cell of amorphous Ta₀.₆P₀.₄O₂.₅", "formula": "Ta18O75P12", "method": "Quenched from the melt with the learned potential PET-MAD, which also gave the vibrations, and relaxed with its cell in r²SCAN (our DFT code). The gap with vibrations is from one snapshot, so its difference from the gap at rest is noisy. A gap is at Γ. It passes over one filled level for every 20 anions, and up to as many empty ones that are spread over fewer than ten atoms. The optical permittivity is from r²SCAN in VASP.", "check_against_measurements": {"summary": "Barriers for holes were compared with 18 photoemission values from three groups, mostly of simple oxides on GaN. A change of insulator within one group's values was 0.63 eV off, against 1.03 eV for predicting no change, but among the metal oxides alone it was hardly better than predicting no change. Barriers for electrons failed the same check (1.6 eV off, no better than no change), and oxynitrides, the interface's own dipole and the other properties are unchecked.", "properties": {"barrier for holes": {"bar": "missed, with an error in a change of 0.63 eV, where 0.5 was allowed and predicting no change gives 1.03", "least_change_taken_as_resolved": "0.65 eV"}}, "failed": {"barrier for electrons": "an error in a change of 1.63 eV, against a bar of 0.50 and 1.60 for predicting no change"}}, "known_limit": "Against 12 measured cases on GaN and SiC, ten of this method's conduction edges were within about 0.8 eV, as often high as low. MgO's was about 3 eV too low, and that of an oxide of Al and Ti 1.5 eV too high. So a change in the barrier for electrons between insulators was no better than predicting none.", "caveats": ["By our own rule, a cell is partly crystallised if its cations' strongest Bragg peak is over half a perfect crystal's. Glassy ones have 0.15 to 0.4 of it, and some lie between.", "The hybrid's gaps of these glasses can miss those of real films by about 2 eV either way. Silica's is 9.9 eV against a measured 8.9 (Afanas'ev and Stesmans, 2000), and MgO's barriers on GaN are 2.3 eV for holes and 0.1 for electrons, against a measured 1.2 and 2.8 (Supardan and colleagues, 2019)."], "quench_ps": 14.1, "partly_crystallised": false, "density_g_cm3": 4.28, "optical_permittivity_zz": 2.787, "gap_ev": {"r2scan": 3.901, "hse06": 5.031, "dielectric_dependent_pbe0": 6.87, "dielectric_dependent_pbe0_with_vibrations": 6.274}, "cations": {"P": {"anions_around": 4.0, "median_bond_angstrom": 1.536}, "Ta": {"anions_around": 5.778, "median_bond_angstrom": 1.961}}, "largest_force_left_ev_angstrom": 0.042, "structure_from_learned_potential": {"lattice_angstrom": [[12.303, 0.0, 0.0], [0.0, 12.303, 0.0], [0.0, 0.0, 12.303]], "sites_fractional": [["O", 0.3408, 0.5236, 0.1196], ["O", 0.8749, 0.4893, 0.8935], ["O", 0.0807, 0.1024, 0.8339], ["O", 0.2034, 0.7607, 0.4046], ["O", 0.9706, 0.5618, 0.5085], ["O", 0.059, 0.7593, 0.5868], ["P", 0.5581, 0.4595, 0.2731], ["Ta", 0.0089, 0.105, 0.697], ["Ta", 0.349, 0.8885, 0.8005], ["P", 0.2925, 0.8065, 0.3283], ["P", 0.3638, 0.3556, 0.367], ["P", 0.4512, 0.733, 0.4894], ["Ta", 0.5725, 0.5606, 0.0776], ["O", 0.6735, 0.4513, 0.3245], ["O", 0.1427, 0.629, 0.0986], ["O", 0.4904, 0.3935, 0.3562], ["Ta", 0.0093, 0.932, 0.0262], ["O", 0.2235, 0.84, 0.7312], ["O", 0.2913, 0.347, 0.0388], ["Ta", 0.9782, 0.1918, 0.9148], ["O", 0.278, 0.8203, 0.0046], ["O", 0.9598, 0.4575, 0.0883], ["O", 0.4059, 0.946, 0.1285], ["P", 0.2814, 0.4183, 0.1437], ["O", 0.0076, 0.853, 0.1699], ["O", 0.0225, 0.9543, 0.6779], ["O", 0.6188, 0.9926, 0.5972], ["O", 0.8926, 0.1447, 0.7885], ["O", 0.4633, 0.4842, 0.5586], ["O", 0.2799, 0.6188, 0.9248], ["O", 0.3374, 0.3538, 0.2362], ["Ta", 0.8331, 0.4114, 0.0179], ["O", 0.9243, 0.4706, 0.2942], ["Ta", 0.2941, 0.9894, 0.0259], ["O", 0.1752, 0.4725, 0.8386], ["O", 0.7973, 0.3345, 0.1688], ["O", 0.7125, 0.6475, 0.7868], ["O", 0.8475, 0.2642, 0.4051], ["Ta", 0.5022, 0.8539, 0.0493], ["O", 0.6225, 0.7884, 0.9406], ["O", 0.9297, 0.7466, 0.7687], ["O", 0.8544, 0.8952, 0.0186], ["O", 0.9691, 0.7641, 0.3529], ["Ta", 0.1501, 0.3393, 0.7415], ["O", 0.6725, 0.661, 0.1169], ["O", 0.5548, 0.4111, 0.1579], ["O", 0.283, 0.7436, 0.2192], ["P", 0.2172, 0.5872, 0.8209], ["O", 0.1791, 0.5819, 0.5276], ["O", 0.4925, 0.845, 0.5281], ["P", 0.5473, 0.9072, 0.6341], ["O", 0.059, 0.4389, 0.6507], ["O", 0.9308, 0.1751, 0.5686], ["Ta", 0.8119, 0.3799, 0.3061], ["O", 0.5357, 0.5847, 0.9284], ["O", 0.3553, 0.2477, 0.4121], ["O", 0.8511, 0.2711, 0.9668], ["O", 0.2998, 0.924, 0.3254], ["O", 0.1549, 0.9805, 0.0791], ["O", 0.0474, 0.2995, 0.446], ["Ta", 0.0797, 0.6741, 0.4553], ["O", 0.6927, 0.4741, 0.0236], ["O", 0.0295, 0.3171, 0.8348], ["O", 0.0507, 0.8734, 0.8959], ["O", 0.591, 0.8179, 0.7089], ["O", 0.1156, 0.2368, 0.0136], ["Ta", 0.0659, 0.8117, 0.7322], ["Ta", 0.7498, 0.7927, 0.057], ["Ta", 0.047, 0.5413, 0.1892], ["O", 0.2482, 0.2665, 0.8587], ["O", 0.9638, 0.076, 0.0203], ["O", 0.8147, 0.8018, 0.2108], ["P", 0.5657, 0.5542, 0.5793], ["O", 0.307, 0.4532, 0.4182], ["O", 0.3021, 0.1503, 0.023], ["P", 0.9418, 0.2746, 0.4938], ["O", 0.4208, 0.7551, 0.8275], ["P", 0.9534, 0.4831, 0.6033], ["O", 0.2685, 0.3906, 0.6455], ["O", 0.2963, 0.5861, 0.7242], ["O", 0.4364, 0.9478, 0.6894], ["P", 0.9342, 0.7731, 0.2339], ["O", 0.1223, 0.21, 0.6631], ["O", 0.8864, 0.5389, 0.6892], ["Ta", 0.8523, 0.6272, 0.8251], ["O", 0.5265, 0.5762, 0.2504], ["O", 0.4486, 0.9377, 0.9302], ["O", 0.4538, 0.7063, 0.0795], ["O", 0.6326, 0.8897, 0.1149], ["O", 0.5364, 0.6067, 0.6899], ["O", 0.6718, 0.505, 0.5644], ["Ta", 0.2842, 0.6843, 0.0709], ["O", 0.2664, 0.9963, 0.8739], ["O", 0.9463, 0.661, 0.1781], ["O", 0.8272, 0.6917, 0.9655], ["Ta", 0.5642, 0.6942, 0.8182], ["Ta", 0.3073, 0.5181, 0.5763], ["P", 0.2332, 0.2455, 0.9796], ["O", 0.552, 0.6551, 0.4888], ["O", 0.4096, 0.7512, 0.3719], ["O", 0.098, 0.587, 0.324], ["O", 0.8903, 0.3791, 0.5606], ["O", 0.3641, 0.6828, 0.5572], ["O", 0.1231, 0.6656, 0.8005], ["O", 0.1632, 0.4278, 0.1738]]}, "structure_after_r2scan": {"lattice_angstrom": [[12.838, 0.013, -0.092], [0.013, 12.293, 0.66], [-0.092, 0.66, 11.908]], "sites_fractional": [["O", 0.3221, 0.5011, 0.1413], ["O", 0.8039, 0.4885, 0.8918], ["O", 0.064, 0.0637, 0.8732], ["O", 0.1925, 0.78, 0.3824], ["O", 0.9767, 0.572, 0.5193], ["O", 0.0717, 0.768, 0.576], ["P", 0.5517, 0.4424, 0.279], ["Ta", 0.0211, 0.1012, 0.7168], ["Ta", 0.3519, 0.8791, 0.8232], ["P", 0.2769, 0.8027, 0.2957], ["P", 0.3566, 0.345, 0.3931], ["P", 0.4303, 0.7639, 0.4799], ["Ta", 0.5857, 0.5723, 0.0845], ["O", 0.6583, 0.4015, 0.3295], ["O", 0.15, 0.6191, 0.0928], ["O", 0.4747, 0.3794, 0.3605], ["Ta", 0.0156, 0.9438, 0.9974], ["O", 0.2242, 0.8442, 0.7571], ["O", 0.2687, 0.3294, 0.0664], ["Ta", 0.9657, 0.1955, 0.9338], ["O", 0.2919, 0.8108, 0.9993], ["O", 0.9617, 0.4759, 0.0675], ["O", 0.434, 0.9187, 0.1224], ["P", 0.2597, 0.3983, 0.1689], ["O", 0.0027, 0.8649, 0.1537], ["O", 0.0333, 0.9573, 0.6823], ["O", 0.5694, 0.0305, 0.5746], ["O", 0.9037, 0.1517, 0.799], ["O", 0.4589, 0.5125, 0.5458], ["O", 0.2871, 0.6092, 0.9213], ["O", 0.3119, 0.3248, 0.2687], ["Ta", 0.8342, 0.4219, 0.035], ["O", 0.9086, 0.4797, 0.2829], ["Ta", 0.2955, 0.9717, 0.0595], ["O", 0.1907, 0.4585, 0.8473], ["O", 0.8104, 0.3151, 0.1794], ["O", 0.7231, 0.6808, 0.7465], ["O", 0.857, 0.2751, 0.4213], ["Ta", 0.5302, 0.8382, 0.0477], ["O", 0.6465, 0.7897, 0.9079], ["O", 0.9439, 0.7319, 0.7565], ["O", 0.8658, 0.9008, 0.9713], ["O", 0.9653, 0.7604, 0.341], ["Ta", 0.1644, 0.3298, 0.7566], ["O", 0.6426, 0.7076, 0.1099], ["O", 0.5362, 0.4169, 0.1559], ["O", 0.2846, 0.7115, 0.2197], ["P", 0.2268, 0.5756, 0.8177], ["O", 0.1826, 0.5886, 0.5204], ["O", 0.4555, 0.8773, 0.5153], ["P", 0.5146, 0.9332, 0.6194], ["O", 0.0733, 0.4352, 0.6564], ["O", 0.9518, 0.1796, 0.5811], ["Ta", 0.8059, 0.3807, 0.3062], ["O", 0.5729, 0.5869, 0.9268], ["O", 0.3543, 0.2452, 0.4686], ["O", 0.8606, 0.285, 0.9784], ["O", 0.2661, 0.9134, 0.2317], ["O", 0.1524, 0.9611, 0.0569], ["O", 0.0506, 0.3205, 0.4481], ["Ta", 0.0762, 0.6844, 0.4535], ["O", 0.7212, 0.5037, 0.0992], ["O", 0.0426, 0.3075, 0.8428], ["O", 0.053, 0.8464, 0.89], ["O", 0.5769, 0.8374, 0.681], ["O", 0.1064, 0.2155, 0.0368], ["Ta", 0.0751, 0.8057, 0.7382], ["Ta", 0.7624, 0.8079, 0.0255], ["Ta", 0.0485, 0.5447, 0.1887], ["O", 0.2452, 0.2484, 0.8874], ["O", 0.9485, 0.073, 0.0418], ["O", 0.8207, 0.7962, 0.1858], ["P", 0.5584, 0.5816, 0.5606], ["O", 0.3054, 0.4501, 0.4232], ["O", 0.2874, 0.1311, 0.0701], ["P", 0.9533, 0.2872, 0.5029], ["O", 0.4321, 0.7462, 0.8162], ["P", 0.9672, 0.4814, 0.6179], ["O", 0.2726, 0.3901, 0.6528], ["O", 0.304, 0.5796, 0.7209], ["O", 0.4158, 0.9505, 0.6921], ["P", 0.9366, 0.7749, 0.2147], ["O", 0.1374, 0.1951, 0.6916], ["O", 0.9045, 0.5226, 0.7098], ["Ta", 0.8418, 0.6303, 0.8133], ["O", 0.5474, 0.5659, 0.2661], ["O", 0.4829, 0.906, 0.9147], ["O", 0.4516, 0.6809, 0.0714], ["O", 0.6557, 0.9119, 0.0662], ["O", 0.5461, 0.6139, 0.6807], ["O", 0.6567, 0.5375, 0.5268], ["Ta", 0.2943, 0.6634, 0.0672], ["O", 0.3104, 0.0024, 0.9027], ["O", 0.9589, 0.6705, 0.1586], ["O", 0.8246, 0.6886, 0.9542], ["Ta", 0.5757, 0.7088, 0.8002], ["Ta", 0.3076, 0.5229, 0.5707], ["P", 0.2206, 0.2262, 0.0128], ["O", 0.5337, 0.6979, 0.4775], ["O", 0.3908, 0.7952, 0.3556], ["O", 0.0908, 0.591, 0.3221], ["O", 0.9055, 0.3819, 0.5743], ["O", 0.3502, 0.698, 0.5446], ["O", 0.1345, 0.6516, 0.7893], ["O", 0.1462, 0.4134, 0.1948]]}, "run_times": ["r²SCAN and HSE06 on the channel's crystal in our DFT code (4 atoms): 11 s on 16 vCPUs (Intel Xeon).", "melt, quench and vibrations of the glass with PET-MAD, 6 runs (105 atoms): 2,458 to 2,575 s each on 4 vCPUs (AMD EPYC).", "r²SCAN relaxation of the glass in our DFT code, 6 runs (105 atoms): 384 to 1,016 s each on 16 vCPUs (AMD EPYC, Intel Xeon).", "levels of the glass in our DFT code, once with HSE06 and twice with dielectric-dependent PBE0, 6 runs (105 atoms): 274 to 601 s each on 16 vCPUs (AMD EPYC, Intel Xeon).", "melt and quench of the insulator on the channel with PET-MAD, 10 runs (282 atoms): 1,013 to 1,696 s each on 16 vCPUs (AMD EPYC, Intel Xeon).", "r²SCAN relaxation of the stack in our DFT code, 10 runs (372 atoms): 425 to 1,345 s each on 16 vCPUs (AMD EPYC, Intel Xeon)."]}